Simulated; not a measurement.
{"formula": "CaNbWO6", "space_group": "Pc", "property": "relaxed structure and formation energy", "method": {"name": "r²SCAN+U (U = 3 eV on W)", "program": "dft", "known_error": "On oxides and halides with a U in our tests, it missed measured formation enthalpies by 0.03 eV per atom and volumes by 1% on average. Its competing phases and elements may have used any of our builds. Put on one zero, their energies agreed within 0.13 meV per atom in nine of ten, but about one magnetic run in fifty ended in another state."}, "notes": ["A learned potential took the relaxation's first steps, and DFT finished it. No distortion of lower symmetry was looked for, except any that an order of spins or orbitals brings, so the crystal may be unstable against one.", "The values with spin–orbit coupling rest on a further run, with no atom moved and the spins started along c. All the others leave it out.", "The hull is built from a list of measured and predicted phases of these elements, in the same method. Most of those were relaxed by a learned potential and then loosely by DFT, which in a few left the potential's cell as it was.", "The energies of the metals with a U, and of O₂, F₂ and Cl₂, each have a shift that is fitted to measured formation enthalpies.", "A label such as O1 counts that element's sites, in the structure's order.", "The formation energy is relative to fcc Ca, bcc Nb, W's fitted energy and O₂'s fitted energy.", "Our list of phases has no other structure of this formula, so none was compared.", "The formation energy isn't corrected for spin–orbit coupling.", "The gap in r²SCAN+U may be too narrow, but a U on Mo or W can also open a gap in a crystal that is really a metal.", "The magnetic orders were compared without spin–orbit coupling, which is strong on W, and can change which is lowest.", "r²SCAN+U can choose the wrong magnetic order, or give one to a crystal that really has none.", "A U can give moments to a compound with one d electron that really has none, as it does the metal SrVO₃, and VO₂, whose ions really pair.", "With a U, an order of the d orbitals can distort a crystal far more than it really does."], "caution": "Some of these results are doubtful; see the notes after them.", "structure": {"cell": {"a": 4.866, "b": 4.89, "c": 10.587, "beta": 115.78}, "sites": [["Ca", "2a", 0, 0.248, 0], ["Nb", "2a", 0.3112, 0.2343, 0.3287], ["W", "2a", 0.6708, 0.2702, 0.6697], ["O", "2a", 0.0215, 0.4701, 0.812], ["O", "2a", 0.3228, 0.0798, 0.4997], ["O", "2a", 0.4066, 0.4467, 0.1923], ["O", "2a", 0.5977, 0.0579, 0.8026], ["O", "2a", 0.691, 0.4154, 0.5085], ["O", "2a", 0.9877, 0.0305, 0.1923]], "relaxed_in": "r²SCAN+U (U = 3 eV on W)", "before_relaxation": {"source": "a calculated one from the Alexandria database", "space_group": "P4_2nm", "cell": {"a": 4.954, "c": 9.609}, "sites": [["Ca", "2a", 0, 0, 0], ["Nb", "2a", 0, 0, 0.3305], ["W", "2a", 0, 0, 0.6698], ["O", "4c", 0.1752, 0.1752, 0.5012], ["O", "4c", 0.2099, 0.2099, 0.1897], ["O", "4c", 0.2103, 0.2103, 0.8058]]}}, "values": {"formation_energy_eV_per_atom": -2.783, "energy_above_hull_meV_per_atom": 100, "band_gap_eV": 1.09, "gap_is_direct": false, "least_direct_gap_eV": 1.44, "density_g_per_cm3": 6.04, "volume_Å3_per_atom": 12.6, "magnetic_order": "antiferromagnetic", "kind_of_order_is_decided_in_this_method": true, "net_moment_μB_per_formula_unit": 0.0, "band_gap_with_spin_orbit_eV": 1.05, "dimensions_of_bonding": 3, "is_polar": true, "nearest_neighbours_Å": {"Nb–O": 1.89, "W–O": 1.89, "Ca–O": 2.25}, "neighbours": {"Ca": "6 O at 2.25 to 2.35 Å [CaO₆ octahedron, angles 76 to 106°]", "Nb": "6 O at 1.89 to 2.18 Å [NbO₆ octahedron, uneven bonds, angles 71 to 101°]", "W": "6 O at 1.89 to 2.08 Å [WO₆ octahedron, uneven bonds, angles 74 to 98°]", "O1, O2, O3, O4 and O6": "1 Nb at 1.89 to 2.10 Å, 1 W at 1.90 to 2.08 Å and 1 Ca at 2.25 to 2.35 Å", "O5": "1 W at 1.89 Å, 1 Nb at 2.18 Å and 1 Ca at 2.26 Å"}, "shortest_distances_of_other_pairs_Å": {"Ca–Nb": 3.13, "Ca–W": 3.15, "Nb–W": 3.26}, "lowest_mixture_of_other_formulas": [{"formula": "CaNb2O6", "space_group": "Pbcn", "share_of_atoms": 0.5, "formation_energy_eV_per_atom": -3.226, "structure_is_from": "the Materials Project"}, {"formula": "CaWO4", "space_group": "I4_1/a", "share_of_atoms": 0.333, "formation_energy_eV_per_atom": -2.815, "structure_is_from": "the Materials Project"}, {"formula": "WO2", "space_group": "P4_2/mnm", "share_of_atoms": 0.167, "formation_energy_eV_per_atom": -1.988, "structure_is_from": "the Materials Project"}], "energy_above_that_mixture_meV_per_atom": 100}, "notes_on_the_results": {"notes": ["The crystal's relaxation began in space group P4_2nm with 18 atoms in the primitive cell, and didn't keep that symmetry.", "Through its 6 O, Ca shares edges with 1 Nb and 1 W, and corners with 4 Nb and 4 W. Through its 6 O, Nb shares edges with 1 Ca and 1 W, and corners with 4 Ca and 4 W. Through its 6 O, W shares edges with 1 Ca and 1 Nb, and corners with 4 Ca and 4 Nb.", "Against the structure on which the magnetic orders were first compared, the lowest one's relaxation strains the crystal by up to 1.6% and shifts atoms by up to 0.12 Å.", "Occupations of the d shells' natural orbitals, out of 1 for each spin, with U = 3 eV on W: W, majority 0.92, 0.38, 0.34, 0.32, 0.29 and minority 0.36, 0.34, 0.28, 0.26, 0.20.", "The electrons with a U may settle in several states, and this is the lowest that a search found in this cell. The orbitals with a U have less symmetry than the starting structure, and the atoms were free to follow.", "The band gap is indirect, from the zone-boundary point k = (0.5, 0.5, 0) to the zone-boundary point k = (0, 0.5, 0). The least direct gap lies at a point near k = (0.3, 0.35, −0.18). Here k is in the reciprocal axes of the conventional cell."]}, "run_times": {"relaxation_and_ground_state": ["The learned potential PET-MAD, first guess at the structure, which DFT may not use (18 atoms): 15 s on 4 vCPUs (AMD EPYC).", "r²SCAN+U single point (18 atoms, 75 k-points, spin-polarised): 31 s on 4 vCPUs (AMD EPYC).", "r²SCAN+U search for the lowest filling of the orbitals, 3 runs (spin-polarised, light settings): from 62 s (36 atoms, 6 k-points) to 4.4 min (18 atoms, 18 k-points) on 4 vCPUs (AMD EPYC), summing to 8.0 min.", "r²SCAN+U single point, 12 runs (18 atoms): from 13 s (48 k-points, light settings) to 38 s (384 k-points) on 4 vCPUs (AMD EPYC), summing to 4.9 min.", "r²SCAN+U single point, 36 runs (spin-polarised): from 12 s (18 atoms, 48 k-points, light settings) to 2.0 min (36 atoms, 90 k-points) on 16 vCPUs (AMD EPYC), summing to 20 min.", "r²SCAN+U relaxation, 7 runs: from 20 s (18 atoms, 192 k-points, 7 steps) to 1.8 min (36 atoms, 54 k-points, spin-polarised, 11 steps) on 16 vCPUs (AMD EPYC), summing to 4.4 min.", "r²SCAN+U single point with band energies, 5 runs (18 atoms, spin-polarised): from 10 s (24 k-points, bands at 15 k-points) to 55 s (160 k-points, bands at 144 k-points) on 16 vCPUs (AMD EPYC), summing to 2.9 min.", "r²SCAN+U+SOC single point with band energies (18 atoms, 24 k-points, bands at 15 k-points): 25 s on 16 vCPUs (AMD EPYC).", "Together these used 8.3 vCPU-hours."]}}